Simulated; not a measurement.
{"material": "amorphous SiO₂/largely crystalline HfO₂ with an oxide layer of 75% Li and 25% Ca", "family": "dipole layers between amorphous silica and largely crystalline hafnia", "design": {"dopant": "Li", "codopant": "Ca", "share": 25}, "added_cations_1e14_per_cm2": {"Ca": 1.81, "Li": 5.44}, "method": "Learned potentials made this structure. NEP89 quenched the two films, and PET-MAD relaxed them, and then, with every mass set to 25 u, melted the middle of the stack at 5000 K, held it at 3200 K for 4.5 ps, cooled it to 1400 K in 9 ps and then to 100 K, and relaxed it. r²SCAN at 500 eV (PAW, Γ point, dipole correction) then relaxed it for up to 12 steps, towards 0.12 eV/Å. Atoms tagged 0 stayed where the potentials put them, and those tagged 2 moved as one body. The undoped stacks' and crystalline oxides' values were calculated beforehand in the DFT code, with the same PAW files. A threshold shift is the vacuum step of a blank, which is the same stack with a layer of HfO₂, less this stack's.", "check_against_measurements": "This method missed its check: for six elements, differences between mean shifts were 0.32 V off, where 0.25 was allowed and predicting no change gives 0.44. That supports a large change's direction, and not its size. The other quantities are unchecked. No measured shift was compared for Ca. No measured shift was compared for Li.", "limits": "There is no silicon channel, gate metal or fixed charge, and the layer was put at the interface by hand. The potentials have no explicit long-range electrostatics. PET-MAD's energies favour large dipoles more than r²SCAN's do, so it probably exaggerates differences between layers. The slab's free faces can set its gap. The melt's height is fixed by an assumed volume for each oxide, which the added thickness mostly repeats.", "note": "This is one small glass. Its step scatters from glass to glass by 0.6 to 1.2 V, depending on the layer, so only the mean of many is a prediction. A state's shares are as the DFT code divides it among the atoms, and another division would give other shares.", "zero_of_the_shifts": "The blank only adds HfO₂ to HfO₂, which should shift nothing, yet its vacuum step lies 0.26 ± 0.05 V from that of the stack with no layer, for an unknown cause. So the zero of these shifts is unsure by about that much, and those from the blank were mostly more negative than the measured ones.", "threshold_shift_of_all_cells_V": {"mean": -0.872, "standard_error": 0.086, "cells": 127, "mean_from_the_stack_with_no_layer": -0.613}, "r2SCAN": {"vacuum_step_hafnia_less_silica_eV": -0.3, "slab_gap_eV": 4.173, "highest_filled_state_shares": {"Si": 0.06, "O": 0.92, "Hf": 0.0, "Li": 0.02, "Ca": 0.0}, "lowest_empty_state_shares": {"Si": 0.0, "O": 0.48, "Hf": 0.51, "Li": 0.0, "Ca": 0.0}, "threshold_shift_V": -1.24, "largest_force_left_eV_per_angstrom": 0.099, "dopants": {"Ca": {"effective_coordination_number": 4.17, "oxygen_bond_angstrom": 2.32, "share_of_its_oxygens_on_Si": 0.62, "share_of_its_oxygens_on_Hf": 0.5}, "Li": {"effective_coordination_number": 2.83, "oxygen_bond_angstrom": 1.958, "share_of_its_oxygens_on_Si": 0.38, "share_of_its_oxygens_on_Hf": 0.69}}, "Si_O_Si_bridges": 42, "oxygens_on_one_Si": 11, "O_O_bonds": 0}, "structure_from_the_learned_potentials": {"cell_angstrom": [10.5, 10.5, 28.0], "elements": "Si O Si O O O O Si Si Si O Si Si O O O O O Si O O O Si Si O O Si O O Si Si O Si O O O O O Si O O Si O O O O O Si Si O O O O Si Si O O O O O O Si Si O O O O Si O Si O O O Hf Hf O Hf Hf O Hf Hf O O O O O O O O O Hf Hf Hf O O O O O O O Hf Hf Hf Hf O O O O Hf O O O Hf O O Hf O O O O O Hf O O O O O Hf O O O O Hf O Hf Hf Hf Hf O O O O O Hf Li Li O Ca Ca O O O Li Li Li Li O", "tags": "1111100100001101100111010101011000010011100001010010110000011100101110112221112112112111112221111212111212121111121222121121221211121111121112211111111111111", "positions_angstrom": [[7.364, 6.01, 9.963], [0.929, 10.196, 12.261], [1.742, 4.479, 10.658], [3.579, 0.529, 11.561], [7.204, 0.227, 9.874], [4.228, 0.771, 6.044], [3.615, 0.023, 8.398], [10.369, 6.809, 10.13], [8.544, 1.323, 6.16], [1.654, 8.799, 6.664], [7.317, 7.693, 6.141], [6.32, 3.353, 6.196], [6.574, 4.112, 14.334], [7.322, 4.144, 10.108], [10.498, 6.438, 8.585], [6.74, 5.69, 14.212], [0.209, 8.341, 10.528], [3.289, 8.769, 6.495], [4.272, 9.977, 7.013], [6.43, 6.508, 11.102], [9.243, 4.25, 12.194], [6.769, 3.566, 12.788], [1.027, 1.058, 5.875], [5.935, 3.367, 9.181], [3.034, 5.487, 8.061], [5.196, 2.35, 10.19], [7.544, 6.204, 6.784], [0.903, 5.876, 10.944], [8.376, 9.32, 8.024], [4.656, 1.725, 11.621], [3.728, 3.898, 13.797], [3.107, 3.1, 7.17], [0.102, 6.146, 7.005], [7.594, 2.522, 5.611], [7.888, 10.376, 5.744], [4.073, 2.89, 12.546], [9.104, 5.886, 6.476], [1.35, 9.315, 8.206], [2.622, 9.93, 12.39], [9.734, 0.172, 9.977], [8.843, 6.452, 10.457], [2.081, 4.222, 7.705], [1.308, 1.248, 7.481], [0.946, 4.78, 6.698], [2.177, 1.953, 5.097], [1.424, 3.495, 11.877], [8.712, 1.345, 7.804], [7.436, 0.6, 11.473], [7.343, 9.203, 6.744], [6.665, 4.953, 6.203], [2.391, 3.303, 14.583], [1.139, 9.95, 5.617], [5.976, 0.926, 12.226], [3.978, 5.768, 9.337], [8.544, 0.18, 8.928], [5.803, 9.532, 7.136], [6.145, 2.661, 7.674], [0.892, 7.412, 6.356], [7.179, 6.339, 8.362], [3.548, 5.478, 13.575], [1.436, 3.812, 9.176], [7.939, 3.534, 11.679], [2.012, 0.276, 8.592], [4.918, 3.121, 5.359], [3.288, 5.006, 10.638], [10.025, 1.533, 5.515], [1.642, 0.355, 10.105], [0.428, 9.925, 10.73], [5.222, 4.758, 8.965], [3.613, 2.255, 5.87], [4.292, 7.262, 9.605], [8.239, 10.048, 12.316], [2.048, 9.617, 21.054], [9.054, 7.945, 22.184], [0.315, 5.509, 20.576], [5.894, 8.423, 14.011], [9.067, 2.58, 19.931], [8.935, 1.965, 15.73], [9.064, 4.519, 21.082], [2.023, 9.475, 15.628], [5.582, 7.397, 18.228], [7.305, 6.7, 22.312], [5.229, 9.449, 18.229], [7.409, 0.95, 19.737], [5.552, 1.553, 21.759], [2.975, 8.487, 11.805], [8.724, 6.361, 16.426], [2.01, 9.742, 18.006], [7.392, 0.578, 15.954], [7.326, 3.563, 19.453], [3.795, 0.218, 21.591], [7.296, 0.217, 21.603], [5.552, 7.954, 22.178], [1.135, 8.23, 14.321], [9.139, 1.691, 17.821], [9.658, 1.927, 13.871], [2.158, 2.109, 17.886], [3.807, 9.14, 22.894], [3.006, 7.907, 16.42], [9.055, 1.549, 21.775], [0.143, 0.113, 17.942], [0.209, 3.645, 13.465], [3.812, 0.397, 17.945], [3.815, 5.512, 20.575], [3.839, 3.646, 19.506], [2.054, 1.553, 21.757], [7.307, 6.247, 18.66], [2.043, 7.046, 20.378], [7.12, 0.01, 17.846], [3.706, 1.171, 19.846], [3.669, 0.316, 16.044], [8.682, 7.881, 14.229], [2.074, 2.668, 19.998], [5.565, 4.526, 21.072], [7.206, 8.44, 17.16], [0.294, 0.215, 21.602], [5.545, 7.046, 20.372], [3.804, 6.698, 22.315], [5.052, 3.65, 14.76], [0.3, 9.135, 22.903], [0.331, 0.34, 15.975], [6.971, 7.368, 15.282], [7.294, 9.138, 22.903], [3.009, 10.126, 13.915], [2.064, 4.523, 21.073], [0.305, 6.694, 22.321], [0.202, 6.254, 18.68], [7.32, 5.51, 20.574], [0.3, 3.597, 19.489], [5.553, 6.466, 16.495], [0.405, 5.529, 14.036], [5.553, 9.618, 21.042], [1.741, 3.508, 16.493], [2.084, 5.369, 16.903], [10.212, 7.053, 15.082], [9.05, 7.425, 18.153], [5.557, 2.593, 19.92], [2.051, 7.949, 22.183], [0.287, 8.033, 16.892], [9.054, 9.504, 18.363], [0.339, 1.07, 19.762], [9.057, 7.042, 20.376], [9.048, 9.613, 21.057], [1.995, 7.096, 17.981], [1.755, 6.817, 12.995], [9.771, 0.053, 13.352], [8.201, 2.019, 11.276], [4.738, 7.02, 12.355], [5.336, 0.031, 14.5], [5.573, 1.544, 18.064], [3.82, 6.418, 18.686], [7.592, 3.474, 15.437], [3.789, 6.291, 15.678], [7.53, 4.939, 17.043], [3.658, 8.818, 10.055], [7.734, 8.324, 12.683], [10.434, 3.426, 15.842]]}, "structure_after_r2SCAN": {"cell_angstrom": [10.5, 10.5, 28.0], "elements": "Si O Si O O O O Si Si Si O Si Si O O O O O Si O O O Si Si O O Si O O Si Si O Si O O O O O Si O O Si O O O O O Si Si O O O O Si Si O O O O O O Si Si O O O O Si O Si O O O Hf Hf O Hf Hf O Hf Hf O O O O O O O O O Hf Hf Hf O O O O O O O Hf Hf Hf Hf O O O O Hf O O O Hf O O Hf O O O O O Hf O O O O O Hf O O O O Hf O Hf Hf Hf Hf O O O O O Hf Li Li O Ca Ca O O O Li Li Li Li O", "tags": "1111100100001101100111010101011000010011100001010010110000011100101110112221112112112111112221111212111212121111121222121121221211121111121112211111111111111", "positions_angstrom": [[7.366, 6.032, 9.96], [0.966, 10.209, 12.268], [1.779, 4.498, 10.64], [3.529, 0.756, 11.571], [7.208, 0.242, 9.874], [4.228, 0.771, 6.044], [3.615, 0.023, 8.398], [10.374, 6.815, 10.134], [8.544, 1.323, 6.16], [1.654, 8.799, 6.664], [7.317, 7.693, 6.141], [6.32, 3.353, 6.196], [6.705, 4.254, 14.317], [7.355, 4.186, 10.088], [10.498, 6.438, 8.585], [6.942, 5.822, 14.162], [0.237, 8.339, 10.547], [3.289, 8.769, 6.495], [4.272, 9.977, 7.013], [6.391, 6.485, 11.078], [9.334, 4.282, 12.131], [6.88, 3.634, 12.8], [1.027, 1.058, 5.875], [5.961, 3.407, 9.167], [3.034, 5.487, 8.061], [5.227, 2.405, 10.178], [7.544, 6.204, 6.784], [0.898, 5.859, 10.922], [8.376, 9.32, 8.024], [4.688, 1.852, 11.627], [3.844, 4.056, 13.792], [3.107, 3.1, 7.17], [0.102, 6.146, 7.005], [7.594, 2.522, 5.611], [7.888, 10.376, 5.744], [4.208, 3.073, 12.539], [9.104, 5.886, 6.476], [1.35, 9.315, 8.206], [2.682, 10.046, 12.36], [9.742, 0.145, 9.97], [8.832, 6.509, 10.461], [2.081, 4.222, 7.705], [1.308, 1.248, 7.481], [0.946, 4.78, 6.698], [2.177, 1.953, 5.097], [1.508, 3.519, 11.878], [8.712, 1.345, 7.804], [7.453, 0.663, 11.457], [7.343, 9.203, 6.744], [6.665, 4.953, 6.203], [2.534, 3.422, 14.574], [1.139, 9.95, 5.617], [5.992, 0.998, 12.204], [4.004, 5.807, 9.307], [8.544, 0.18, 8.928], [5.803, 9.532, 7.136], [6.145, 2.661, 7.674], [0.892, 7.412, 6.356], [7.179, 6.339, 8.362], [3.609, 5.628, 13.551], [1.457, 3.799, 9.177], [8.006, 3.585, 11.652], [2.012, 0.276, 8.592], [4.918, 3.121, 5.359], [3.309, 5.059, 10.609], [10.025, 1.533, 5.515], [1.642, 0.366, 10.102], [0.446, 9.926, 10.743], [5.238, 4.781, 8.933], [3.613, 2.255, 5.87], [4.329, 7.312, 9.488], [8.27, 10.148, 12.33], [2.218, 9.734, 21.014], [9.224, 8.063, 22.145], [0.485, 5.626, 20.536], [6.064, 8.518, 13.983], [9.237, 2.702, 19.896], [9.031, 2.089, 15.713], [9.234, 4.637, 21.042], [2.178, 9.57, 15.614], [5.732, 7.522, 18.195], [7.475, 6.818, 22.272], [5.362, 9.578, 18.209], [7.57, 1.075, 19.696], [5.722, 1.671, 21.719], [3.139, 8.659, 11.719], [8.874, 6.478, 16.403], [2.158, 9.898, 17.968], [7.515, 0.686, 15.932], [7.497, 3.685, 19.412], [3.965, 0.335, 21.552], [7.466, 0.335, 21.563], [5.722, 8.071, 22.138], [1.377, 8.228, 14.333], [9.317, 1.814, 17.779], [9.711, 2.004, 13.848], [2.34, 2.251, 17.833], [3.977, 9.257, 22.855], [3.207, 8.037, 16.45], [9.225, 1.667, 21.735], [0.274, 0.229, 17.895], [0.276, 3.711, 13.441], [3.948, 0.541, 17.901], [3.985, 5.63, 20.535], [4.007, 3.766, 19.473], [2.224, 1.671, 21.717], [7.466, 6.381, 18.63], [2.213, 7.164, 20.338], [7.236, 0.128, 17.823], [3.879, 1.301, 19.814], [3.852, 0.402, 16.001], [8.87, 8.07, 14.25], [2.244, 2.786, 19.967], [5.735, 4.643, 21.032], [7.338, 8.562, 17.129], [0.464, 0.333, 21.562], [5.715, 7.163, 20.332], [3.974, 6.816, 22.275], [5.17, 3.868, 14.757], [0.47, 9.253, 22.863], [0.477, 0.414, 15.924], [7.148, 7.484, 15.271], [7.464, 9.256, 22.863], [3.103, 10.223, 13.881], [2.234, 4.641, 21.033], [0.475, 6.812, 22.281], [0.364, 6.365, 18.641], [7.49, 5.627, 20.534], [0.471, 3.718, 19.442], [5.752, 6.539, 16.481], [0.475, 5.599, 14.006], [5.724, 9.736, 21.003], [1.861, 3.637, 16.461], [2.227, 5.498, 16.846], [10.369, 7.158, 15.07], [9.214, 7.543, 18.131], [5.725, 2.712, 19.887], [2.221, 8.066, 22.143], [0.452, 8.155, 16.882], [9.192, 9.614, 18.333], [0.505, 1.188, 19.718], [9.228, 7.16, 20.337], [9.218, 9.73, 21.017], [2.161, 7.212, 17.97], [1.942, 6.674, 13.181], [9.817, 0.102, 13.399], [8.216, 2.073, 11.216], [4.831, 7.196, 12.385], [5.475, 0.128, 14.474], [5.729, 1.669, 18.024], [3.984, 6.516, 18.644], [7.702, 3.6, 15.429], [3.944, 6.378, 15.748], [7.585, 5.108, 17.046], [3.736, 8.869, 9.967], [7.828, 8.448, 12.746], [10.568, 3.516, 15.774]]}, "run_times": ["melt and quench of 2 cells with the learned potential PET-MAD, 64 runs (157 atoms): 1,968 to 5,883 s each on 4 vCPUs (AMD EPYC, Intel Xeon).", "r²SCAN relaxation, 127 runs (157 atoms): 94 to 970 s each on 16 vCPUs (AMD EPYC, Intel Xeon).", "HSE06 single point, 4 runs (157 atoms): 369 to 795 s each on 16 vCPUs (AMD EPYC, Intel Xeon)."]}